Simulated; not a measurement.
{"molecule": "MoCl2(CO)2", "what": "The cross section and rate for the ionisation of dicarbonyldichloromolybdenum by electrons, with its polarisability, in the gas", "formula": "C2Cl2MoO2", "ligands": {"CO": "carbonyl"}, "about": "Each species is calculated as one molecule in vacuum, in its lowest form found. Molecules are chosen to fill series, and some have never been made.", "series": ["The ions of MCl2(CO)2, in the gas", "The ions of MoCl2L2 (L neutral), in the gas", "The ions of MoClₙ(CO)2, in the gas", "The ions of MoCl2(CO)ₙ, in the gas"], "method": {"structure": "The lowest form found of the neutral, a triplet, from starts that the learned potential OrbMol-v2 proposed. It was relaxed in ωB97X-D3(BJ), in PySCF.", "cross_section": "The binary-encounter-Bethe (BEB) model of Kim and Rudd (Phys. Rev. A 50, 3954), a formula with no fitted constant, on the binding and kinetic energies of Hartree–Fock orbitals from PySCF 2.15.1. Those are in def2-TZVP. The level with the largest share (93%) of the orbital that ωB97X-D3(BJ)'s ion lacks is moved to ωB97M-V's vertical ionisation energy, as is any that lies above that, and the others keep Hartree–Fock's energies, which are often too deep. The rates depend strongly on those levels, so they're rougher than the peak. It's the total over all the ions that a collision gives, but leaves out excitation followed by autoionisation. Orbitals of like energies are listed together. Atoms beyond Ne have that basis uncontracted, and SBKJC core potentials, after Huo and Kim (Chem. Phys. Lett. 319, 576). Ionisation from those cores is left out.", "on_G₀W₀'s_levels": "The same sum, on ωB97X-D3(BJ)'s orbitals in that basis, with their binding energies from PySCF's G₀W₀ (density-fitted, by analytic continuation), and with no level moved. Each estimates a band of the photoelectron spectrum, without spin–orbit coupling, though beyond about 20 eV a real band often breaks up into satellites. Levels that DFT puts deeper than 40 eV only keep DFT's energies, and are marked so. A level's make-up is Löwdin's, in the free atoms' orbitals. Each spin has levels of its own, which only roughly stand for the ion's multiplets.", "dipole_and_polarisability": "ωB97M-V without its VV10 term, in PySCF, with all electrons in x2c-TZVPPall and diffuse functions. The polarisability is the electronic part alone, from the dipole in small static fields."}, "checks_against_measurements": ["On 1 measured peak cross section of a transition metal's compound, BEB on Hartree–Fock's levels is off by 0.30 Å² (2.0%), but that is too few to judge. BEB on G₀W₀'s levels is off by 9.7%.", "The rates, and the cross sections away from the peak, aren't checked.", "On 23 measured first photoelectron bands of transition metals' compounds (mostly closed shells), G₀W₀ is off by a mean of 0.25 eV (2.6%) and at most 0.7 eV, which passes the limit of 5% that was set beforehand. Their deeper levels aren't checked.", "On 16 measured polarisabilities (of hydrides, halides, three metallocenes and OsO4), ωB97M-V is off by a mean of 0.31 Å³ (3.6%), which passes the limit of 6% that was set beforehand, as do its trends. It had no case like this one, so this counts as unchecked."], "vertical_ionisation_energy_eV": {"ωB97M-V": 8.74, "PBE0-D3(BJ)": 8.78, "r²SCAN-D4": 8.69, "B2GP-PLYP-D3(BJ)": 8.65, "CCSD(T)": 8.66}, "Hartree–Fock_orbitals_[binding_eV,kinetic_eV,electrons]": [[10.0, 44.1, 2, "moved to the ionisation energy"], [10.5, 43.3, 1], [11.5, 47.4, 1], [12.5, 22.6, 4], [12.6, 24.4, 1], [12.9, 22.4, 1], [13.3, 26.1, 2], [14.5, 26.0, 2], [14.5, 35.4, 1], [14.8, 34.5, 1], [17.8, 50.4, 2], [18.1, 54.7, 2], [18.7, 52.0, 5], [19.1, 50.7, 3], [23.0, 68.7, 4], [28.8, 15.8, 3], [29.2, 15.0, 1], [42.1, 77.8, 4], [50.4, 49.9, 2], [51.1, 49.7, 1], [54.0, 49.5, 3], [82.3, 32.9, 1], [84.9, 32.6, 1], [310.7, 436.1, 4], [563.2, 794.5, 4]], "BEB_cross_section_Å²": {"10 eV": 0.189, "12 eV": 0.582, "15 eV": 2.05, "20 eV": 5.13, "30 eV": 9.99, "50 eV": 14.2, "70 eV": 15.3, "100 eV": 15.2, "200 eV": 12.4, "500 eV": 7.44, "1000 eV": 4.56}, "its_peak": {"eV": 80, "Å²": 15.4}, "BEB_rate_coefficient_for_Maxwellian_electrons_m³_per_s": {"kT = 2 eV": {"value": 3.8e-16, "with_the_methods'_highest_and_lowest_ionisation_energies": [3.7e-16, 3.9e-16]}, "kT = 3 eV": {"value": 2.9e-15, "with_the_methods'_highest_and_lowest_ionisation_energies": [2.9e-15, 3e-15]}, "kT = 5 eV": {"value": 1.9e-14, "with_the_methods'_highest_and_lowest_ionisation_energies": [1.9e-14, 1.9e-14]}, "kT = 10 eV": {"value": 1e-13, "with_the_methods'_highest_and_lowest_ionisation_energies": [1e-13, 1e-13]}}, "on_G₀W₀'s_levels": {"G₀W₀_levels_[binding_eV,kinetic_eV,electrons,make-up]": [[8.8, 46.4, 2, "46% Mo 4d, 36% Cl 3p"], [9.2, 48.8, 1, "64% Mo 4d"], [9.8, 49.8, 1, "67% Mo 4d"], [11.8, 23.4, 3, "93% Cl 3p"], [12.0, 23.9, 3, "92% Cl 3p"], [12.3, 24.0, 1, "89% Cl 3p"], [12.7, 29.0, 2, "71% Cl 3p, 25% Mo 4d"], [13.2, 31.8, 1, "63% Cl 3p, 31% Mo 4d"], [13.6, 27.0, 2, "76% Cl 3p"], [15.9, 55.5, 2, "44% O 2p, 22% C 2p"], [16.3, 52.9, 6, "50% O 2p, 28% C 2p"], [16.8, 51.9, 4, "58% O 2p, 32% C 2p"], [19.5, 68.4, 3, "48% O 2p, 22% C 2s"], [19.8, 64.9, 1, "41% O 2p, 26% C 2s"], [24.5, 15.9, 3, "93% Cl 3s"], [24.8, 15.3, 1, "86% Cl 3s"], [35.4, 78.9, 4, "57% O 2s"], [46.2, 49.9, 3, "97% Mo 4p", "DFT's"], [47.4, 49.7, 3, "97% Mo 4p", "DFT's"], [73.9, 33.1, 2, "96% Mo 4s", "DFT's"], [283.8, 435.4, 4, "99% C 1s", "DFT's"], [526.0, 793.7, 4, "100% O 1s", "DFT's"]], "BEB_cross_section_Å²": {"10 eV": 0.228, "12 eV": 0.78, "15 eV": 2.86, "20 eV": 6.69, "30 eV": 12.3, "50 eV": 16.8, "70 eV": 17.9, "100 eV": 17.5, "200 eV": 14.1, "500 eV": 8.41, "1000 eV": 5.13}, "its_peak": {"eV": 76, "Å²": 17.9}, "BEB_rate_coefficient_for_Maxwellian_electrons_m³_per_s": {"kT = 2 eV": 5.1e-16, "kT = 3 eV": 3.9e-15, "kT = 5 eV": 2.5e-14, "kT = 10 eV": 1.2e-13}, "agreement": "Its first level, at 8.74 eV, is within 1% of ωB97M-V's vertical ionisation energy without its spin–orbit shift. Its peak is 16% above that on Hartree–Fock's levels, and its rate at kT = 3 eV is 33% above theirs."}, "in_ωB97M-V": {"dipole_moment_D": 0.55, "mean_polarisability_Å³": 15.0}, "atoms_in_ωB97X-D3(BJ)_Å": "Mo 0.000 0.000 0.000; Cl -0.224 1.534 -1.672; Cl -0.842 -0.383 2.084; C 1.930 -0.280 0.174; O 3.052 -0.455 0.269; C -0.065 -1.737 -0.900; O -0.090 -2.750 -1.423", "run_times": ["ωB97X-D3(BJ) relaxations of a neutral species, with its vibrations, and its single points in four functionals and with spin–orbit coupling, and its ions at that structure, its Hartree–Fock orbitals and its dipole in small fields, in PySCF (7 atoms): 2,705 s on 8 vCPUs (AMD EPYC).", "ωB97X-D3(BJ) single points of a neutral and its cation, with the neutral's Hartree–Fock orbitals and G0W0 levels, in PySCF (7 atoms): 135 s on 8 vCPUs (Intel Xeon)."]}